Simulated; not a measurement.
{"property": "capture of carriers at a defect's level", "host": "Hf₀.₅Zr₀.₅O₂ in hafnia's polar orthorhombic form, with Hf and Zr in alternate (001) planes", "formula": "HfZrO4", "space_group": "Pc", "defect": "Mg on a site of Hf next to Ti on a site of Hf", "symbol": "Mg_Hf–Ti_Hf", "level": "(0/-1)", "series": ["Capture at the levels of Mg_Hf–Ti_Hf in Hf₀.₅Zr₀.₅O₂ in hafnia's polar orthorhombic form, with Hf and Zr in alternate (001) planes", "Capture at the (0/-1) level of Mg_Hf in Hf₀.₅Zr₀.₅O₂ in hafnia's polar orthorhombic form, with Hf and Zr in alternate (001) planes, alone and with a neighbouring defect", "Capture at the (0/-1) level of Ti_Hf in Hf₀.₅Zr₀.₅O₂ in hafnia's polar orthorhombic form, with Hf and Zr in alternate (001) planes, alone and with a neighbouring defect"], "method": "Every value is calculated by DFT, and not measured, in our plane-wave PAW DFT code. Each is under its method's name: the screened hybrid HSE06; DD-r²SCAN, which is r²SCAN with a share of 1/ε∞ = 0.205 of unscreened exact exchange; the middle-range hybrid HISS; or plain r²SCAN, whose gap is too narrow. The cell has 144 sites, on r²SCAN's lattice, with one mean-value k-point and smooth cutoffs centred on 510 eV (HSE06 and HISS) and 540 eV (DD-r²SCAN and r²SCAN). Each charge's start came from a search of many sites, shapes and spins in r²SCAN and HSE06, on an earlier build. HSE06 relaxed those starts. To find two states that a downhill path joins, one charge's structure is then given the other charge and relaxed. Each method relaxed both states at those spins, and followed each along the line through the minima, with closed shells kept unpolarised. Lower electronic states were searched for at both minima's structures, and not at the other points. The points take a looser SCF tolerance than the default, which moved a test's energy by under 0.2 meV. Where the carrier leaves its orbital on the defect, the difference of the two curves is extended as a straight line. Levels have Kumagai and Oba's correction (Phys. Rev. B 89, 195205), and count from that method's own band edges. The ions beyond the cell are added, as a second vibration that a point charge displaces, to the relaxation energies, Huang–Rhys factors, light, barriers and cross-sections. Cross-sections follow Alkauskas, Yan and Van de Walle (Phys. Rev. B 90, 075202), on each method's anharmonic curves. All take HSE06's electron–phonon coupling with the bands within 26 meV of the edge, uncorrected for the cell's charge, and a point charge's Sommerfeld factor at HSE06's harmonic mean mass. That analysis is by our own code. There is no spin–orbit coupling, dispersion term, vibrational entropy or narrowing of the gap by vibrations.", "lab_check": {"result": "This kind missed most of the marks that were set before it was compared with measurements. Only its levels passed. The figures are HSE06's, mostly for Si, Ge and GaN, and no gate oxide or silicon nitride was checked.", "levels": "Passed in HSE06 and DD-r²SCAN, and missed in the other two. 55 of 57 were found, and missed by 0.13 eV on average (10% of the gap), and by up to 0.67. DD-r²SCAN's missed by 0.13, HISS's by 0.18 and r²SCAN's by 0.28. Differences within a host missed by 0.14 eV, which is 90% of their mean size, though those over 0.2 eV had the right sign in 93% of pairs. The only three in oxides (Ga₂O₃ and ZnO) were all about 0.4 eV too shallow (34 to 71% of their depth). HSE06's gaps of GaN and AlN are 8% too narrow, and the other hybrids' 5 to 16% too wide. Oxides' gaps may be further off.", "relaxation_energies": "Missed. 20 were too large by 0.17 eV on average (53% of the measured mean), as an offset and not a factor, and the other hybrids' were larger still. In GaN about 0.07 eV of that comes from how the measured ones are defined. Changes within a host were good to 28%, and those over 0.1 eV had the right sign in 96% of pairs. Ten phonon energies were 37% too low, largely as they leave out the ions beyond the cell.", "light": "Missed. All 16 energies were too low, by 0.45 eV on average (17%; DD-r²SCAN's missed by 12% and HISS's by 11%) and by up to 1.3 in ZnO, though changes over 0.2 eV within a host all had the right sign. Ten widths in GaN were within 11% on average, but their order was unreliable.", "cross_sections": "Missed badly. 30 of 44 got a value. The 16 that release under three times their relaxation energy were off by a median factor of 10, and by up to 10⁵. The other 14 were off by a median factor of about 6,000, and by up to 10¹⁰ or more, nearly all too low, as were all 7 at attractive centres.", "barriers": "Missed. The cross-sections' own had a value for only 11, which missed by 0.02 eV on average, or as much as their size. Of the 16 classical barriers on the curves, 8 were under 0.1 eV, and the rest were 0.12 to 2.3 eV. So a high barrier or a small cross-section here doesn't show that the real capture is slow."}, "known_error": "A random sample, of 69 levels of 25 defects, was repeated in HSE06 in a cell about twice as large, at one k-point. In gaps over 2 eV the levels moved by 0.3% of the gap on average, the relaxation energies by 1.5% of their mean and the barriers by 5% of theirs. In narrower gaps those were 1.3%, 7% and 27%, the last mostly in a few cases. Cross-sections typically moved under twofold, but at worst by over 10⁵ (in Ge). By the later, fuller set of those repeats, about one in nine distances between the minima, and one in seven Huang–Rhys factors, moved by 10% or more. Searching 26 crossings in all coordinates changed their barriers by about 20% of their mean, and lowered 5 by over 0.1 eV. In a small cell, VASP's HSE06 repeated 172 sums of the two relaxation energies to 0.3% of their mean in the wider gaps, and to 0.5% in the narrower. In one more it ended in another electronic state, and was 55% higher. A barrier that rests on an extended curve is rough. Searching 61 defects again, with three times the random moves, found a lower state at 7 of their 183 stable charges (4%).", "definitions": "Q is the mass-weighted distance along the straight line from the higher charge's minimum (x = 0) to the lower's (x = 1). A charge's relaxation energy is its energy at the other's structure above its own minimum. Its phonon energy is from the cell's curvature along Q about that minimum, and its Huang–Rhys factor counts the phonons in its relaxation. A barrier on the curves is the least classical energy at which the two states meet, with the carrier at its band's edge. Tunnelling or a crossing off the line can make a real activation energy far lower, and a repulsive centre's field adds to it. Marcus's is (released − λ)²/4λ, for the mean relaxation energy λ, where the two are within twofold. A capture is inverted if it releases more than the final charge's relaxation energy. Light's energies are vertical ones, between the level and that band's edge. They're given where they lie in the gap and both charges keep the carrier on the defect, and don't show that it glows. A width is at half height, for a Gaussian. It takes one vibration along the line for all those in the cell, and so is narrower than they would give wherever soft and stiff ones both take part. A cross-section is for direct capture by many phonons alone, into one final structure, and is the coefficient over √(3kT/m), with the density-of-states mass. It leaves out capture through excited or hydrogen-like states, other vibrations, Auger capture and light, so a real one can be far larger. The carrier is taken to be in its band, though many oxides trap holes by themselves. A host's atom between the sites, with an empty site beside it, has sometimes just swung aside by about 1 Å, with its bonds whole. A small v is a vacancy.", "notes_with_values_in_HSE06_unless_they_name_another_method": ["In this host HSE06 traps a hole with no defect, about 0.35 eV from its band's edge. So a defect binds one only by as much as its level is deeper than that.", "Some of these results are doubtful; see the notes after them."], "band_gap_eV": {"HSE06": 5.62, "DD-r²SCAN": 6.33, "HISS": 6.49, "r²SCAN": 4.47}, "level_above_valence_band_eV": {"HSE06": 1.76, "DD-r²SCAN": 1.86, "HISS": 2.25, "r²SCAN": 0.73}, "distance_between_the_minima_u½Å": {"HSE06": 5.62, "DD-r²SCAN": 5.55, "HISS": 5.59, "r²SCAN": 5.56}, "longest_move_of_an_atom_Å": {"HSE06": 1.02, "DD-r²SCAN": 1.01, "HISS": 1.03, "r²SCAN": 0.99}, "part_of_each_relaxation_energy_from_ions_beyond_the_cell_eV": 0.29, "states": [{"charge": 0, "net_spin_μB": 0, "structure_in_HSE06": "One O lies between the sites, with 1 O at 1.45 Å, 1 Mg at 2.00 Å and 1 Zr at 2.22 Å. One Mg lies on a 7-fold site of Hf, with 7 O at 1.98 to 2.49 Å. One Ti lies on a 7-fold site of Hf, with 6 O at 1.89 to 2.06 Å. A 3-fold site of O is empty, 1.05 Å from the O, 2.28 Å from the Mg and 3.96 Å from the Ti.", "relaxation_is_a_rough_one_from_an_extended_curve_in": "HSE06 and HISS", "relaxation_energy_eV": {"HSE06": 3.21, "DD-r²SCAN": 3.01, "HISS": 3.96, "r²SCAN": 1.53}, "phonon_energy_meV": {"HSE06": 82, "DD-r²SCAN": 82, "HISS": 91, "r²SCAN": 73}, "Huang_Rhys_factor": {"HSE06": 39.0, "DD-r²SCAN": 37.0, "HISS": 44.0, "r²SCAN": 21.0}}, {"charge": -1, "net_spin_μB": 1, "structure_in_HSE06": "One Mg lies on a 7-fold site of Hf, with 7 O at 2.08 to 2.53 Å. One Ti lies on a 7-fold site of Hf, with 7 O at 1.78 to 2.58 Å. Those two atoms are 3.72 Å apart.", "relaxation_energy_eV": {"HSE06": 2.76, "DD-r²SCAN": 2.96, "HISS": 2.6, "r²SCAN": 3.1}, "phonon_energy_meV": {"HSE06": 36, "DD-r²SCAN": 38, "HISS": 39, "r²SCAN": 34}, "Huang_Rhys_factor": {"HSE06": 71.0, "DD-r²SCAN": 74.0, "HISS": 62.0, "r²SCAN": 85.0}}], "electron_capture": {"reaction": "Mg_Hf–Ti_Hf(0) + e⁻ → Mg_Hf–Ti_Hf(-1)", "centre": "neutral", "energy_released_eV": {"HSE06": 3.86, "DD-r²SCAN": 4.47, "HISS": 4.24, "r²SCAN": 3.74}, "barrier_rests_on_an_extended_curve_in": "HSE06, DD-r²SCAN and HISS", "barrier_on_the_curves_eV": {"HSE06": 0.0, "DD-r²SCAN": "0.0 to 0.1, by where the extension begins", "HISS": 0.01}, "Marcus's_barrier_eV": {"HSE06": 0.06, "DD-r²SCAN": 0.18, "HISS": 0.07}, "emitted_light_eV": {"HSE06": 1.1, "DD-r²SCAN": 1.51, "HISS": 1.65, "r²SCAN": 0.64}, "its_width_at_0_K_eV": {"r²SCAN": 0.43}, "no_cross_section": "No usable electron–phonon coupling was obtained."}, "hole_capture": {"reaction": "Mg_Hf–Ti_Hf(-1) + h⁺ → Mg_Hf–Ti_Hf(0)", "centre": "attractive", "energy_released_eV": {"HSE06": 1.76, "DD-r²SCAN": 1.86, "HISS": 2.25, "r²SCAN": 0.73}, "Marcus's_barrier_eV": {"HSE06": 0.12, "DD-r²SCAN": 0.11, "HISS": 0.08}, "absorbed_light_that_frees_the_carrier_eV": {"HSE06": 4.52, "DD-r²SCAN": 4.82, "HISS": 4.85, "r²SCAN": 3.83}, "no_cross_section": "No usable electron–phonon coupling was obtained."}, "agreement_between_methods": {"the_level_lies": {"in the gap's lower half": "HSE06, DD-r²SCAN, HISS and r²SCAN"}, "the_lower_barrier_on_the_curves_is": {"the electron's": "HSE06, HISS and r²SCAN"}, "the_electron's_capture_is": {"inverted": "HSE06, DD-r²SCAN, HISS and r²SCAN"}, "the_hole's_capture_is": {"not inverted": "HSE06, DD-r²SCAN, HISS and r²SCAN"}, "range_of_λ_among_the_hybrids_as_percent_of_its_mean": 10}, "atoms_in_HSE06": {"orbital_that_takes_the_carrier": "By Löwdin's projections at x = 0.44 and one k-point, which can make like atoms differ, it has 46% on O1 (mostly p) and 34% on O2 (mostly p), and 1% on the half of the atoms that is furthest from the defect.", "bonds_and_near_distances_that_change_most_Å_from_0_to_-1": ["O2–O1 1.452 → 2.708", "O1–Hf1 3.309 → 2.286", "O2–Zr1 2.865 → 3.215", "O2–Ti1 2.059 → 1.779", "O8–Ti1 2.020 → 2.283", "O12–Ti1 2.766 → 2.578"], "columns": "atom | place at x = 0, in Å from the defect's middle | move to x = 1, in Å | moments at x = 0 and 1, in μB | Bader charges likewise", "nearest_atoms": ["Mg1 | -0.51 -1.64 0.48 | 0.07 0.15 -0.03 | 0.00 0.01 | 1.77 1.77", "Ti1 | 2.30 1.30 0.45 | -0.11 -0.16 -0.11 | 0.00 0.00 | 2.44 2.41", "O1 | -0.38 0.09 -0.51 | -1.02 0.05 0.07 | 0.00 0.81 | -0.77 -0.87", "O2 | 1.07 -0.02 -0.54 | 0.22 -0.17 0.11 | 0.00 0.02 | -0.76 -1.24", "O3 | 2.65 0.28 2.01 | -0.01 -0.02 0.00 | 0.00 0.00 | -1.30 -1.32", "O4 | 3.69 0.22 -0.41 | 0.17 0.04 0.02 | 0.00 0.00 | -1.32 -1.34", "O5 | -1.94 -2.47 1.58 | 0.02 0.02 -0.03 | 0.00 0.00 | -1.42 -1.41", "O6 | 0.82 2.23 1.43 | -0.01 -0.01 0.02 | 0.00 0.00 | -1.35 -1.37", "O7 | 3.08 2.57 -0.90 | -0.03 -0.04 -0.03 | 0.00 0.00 | -1.35 -1.36", "O8 | 3.40 2.59 1.55 | 0.01 0.03 0.02 | 0.00 0.00 | -1.35 -1.37", "O9 | 0.75 -2.85 1.61 | 0.01 0.03 0.00 | 0.00 0.00 | -1.41 -1.41", "O10 | 0.59 -2.73 -0.98 | -0.02 -0.02 0.01 | 0.00 0.00 | -1.43 -1.43", "O11 | 0.04 -0.47 2.23 | -0.02 0.03 -0.02 | 0.00 0.01 | -1.36 -1.38", "Zr1 | -0.74 1.28 -2.34 | -0.09 0.01 0.01 | 0.00 0.00 | 2.73 2.72", "Hf1 | -3.31 1.32 0.39 | 0.10 -0.03 -0.06 | 0.00 0.00 | 2.74 2.77", "O12 | 0.38 2.50 -1.14 | 0.01 -0.15 0.07 | 0.00 0.01 | -1.33 -1.35", "O13 | -3.93 -0.39 -0.45 | -0.04 -0.01 0.01 | 0.00 0.06 | -1.39 -1.36"]}, "curves_in_HSE06": {"columns": "x | Q in u½Å | the cell's energy in eV above its own minimum, of Mg_Hf–Ti_Hf(0) | of Mg_Hf–Ti_Hf(-1). Brackets mark a point that the curve leaves out, as one charge's electrons are changing their state there or before it, and a dash one that wasn't obtained.", "points": ["-0.26 | -1.45 | 2.666 | (5.572)", "-0.21 | -1.15 | 1.454 | (4.266)", "-0.15 | -0.82 | 0.635 | (3.348)", "-0.10 | -0.55 | 0.254 | (2.890)", "0.00 | 0.00 | 0.000 | (2.470)", "0.11 | 0.62 | 0.202 | (2.365)", "0.22 | 1.25 | 0.642 | 1.893", "0.33 | 1.87 | 1.157 | 1.282", "0.44 | 2.50 | 1.654 | 0.859", "0.56 | 3.12 | 2.076 | 0.577", "0.67 | 3.75 | 2.384 | 0.373", "0.78 | 4.37 | 2.560 | 0.199", "0.89 | 5.00 | (2.632) | 0.058", "1.00 | 5.62 | (2.661) | 0.000", "1.18 | 6.63 | (2.798) | 0.188", "1.31 | 7.39 | (3.138) | 0.628", "1.45 | 8.17 | (3.866) | 1.442", "1.59 | 8.91 | (5.052) | 2.674"]}, "host_crystal": {"primitive_cell_Å": ["0.0000 5.0511 0.0000", "-0.0077 0.0000 5.0781", "5.2654 0.0000 -0.0080"], "supercell_matrix": [[-2, 1, -1], [1, -2, -1], [-1, -2, 1]], "nearest_image_Å": 12.5, "means_over_directions_in_r²SCAN": {"optical_permittivity": 4.88, "static_permittivity": 23.6, "mean_longitudinal_optical_phonon_meV": 83}, "masses_of_one_band_and_valley_in_HSE06": {"electron": {"density_of_states": 1.8, "harmonic_mean": 1.8}, "hole": {"density_of_states": 2.5, "harmonic_mean": 1.7}}}, "notes_on_the_results": {"notes_with_values_in_HSE06_unless_they_name_another_method": ["At the other charge's structure Mg_Hf–Ti_Hf(0) has a lower electronic state than the one whose values are given: by 1.13 eV in DD-r²SCAN (net spin 2 μB) and 0.47 eV in r²SCAN (net spin 2 μB).", "Mg_Hf–Ti_Hf(-1) is never the lowest charge (a negative U), by at least 0.34 eV: 0 and -2 are equal at 1.42 eV from the valence band's edge.", "When the search's Mg_Hf–Ti_Hf(0), which is 0.55 eV above the lowest, was given an electron, it relaxed to a state 2.68 eV above the lowest Mg_Hf–Ti_Hf(-1).", "In HSE06, DD-r²SCAN and HISS the carrier changes its orbital on the defect between the minima. The curves keep to one orbital, so barriers beyond that change are less sure.", "In HSE06, DD-r²SCAN and HISS an atom moves by over 0.6 Å, so one straight vibration describes the change only roughly.", "In DD-r²SCAN the relaxation energy of Mg_Hf–Ti_Hf(0) is from a calculated point that the curves leave out, where the carrier has partly spread. The extended curve passes above it, at 3.31 eV, since the spreading lowers that point and the extension can overshoot.", "In r²SCAN the carrier moves to other atoms on the way to the conduction band, and the curves follow it. Its first orbital might give a lower barrier.", "In r²SCAN the relaxation energy of Mg_Hf–Ti_Hf(0) is from a calculated point that the curves leave out, where the carrier has partly spread. The extended curve passes above it, at 2.47 eV, since the spreading lowers that point and the extension can overshoot.", "In r²SCAN a curve has a hump between the minima, so the straight line is a poor path, and its barriers, phonon energies and cross-sections may be far off."]}, "run_times": ["HSE06 relaxation and search for lower electronic states in our DFT code, 4 runs (144 atoms): 31 to 58 s each on one H100.", "HSE06 in our DFT code: both charges' relaxations, the points of both curves, and the searches for lower electronic states (144 atoms): 367 s on one H100.", "HSE06 relaxation of the perfect supercell, and band edges in the primitive cell, in our DFT code (144 atoms): 24 s on one H200.", "HSE06 electron–phonon couplings with the band edges in our DFT code (144 atoms): 62 s on one H100.", "DD-r²SCAN in our DFT code: both charges' relaxations, the points of both curves, and the searches for lower electronic states (144 atoms): 441 s on one H100.", "DD-r²SCAN relaxation of the perfect supercell, and band edges in the primitive cell, in our DFT code (144 atoms): 24 s on one H200.", "HISS in our DFT code: both charges' relaxations, the points of both curves, and the searches for lower electronic states (144 atoms): 523 s on one H100.", "HISS relaxation of the perfect supercell, and band edges in the primitive cell, in our DFT code (144 atoms): 34 s on one H200.", "r²SCAN in our DFT code: both charges' relaxations, the points of both curves, and the searches for lower electronic states (144 atoms): 1,247 s on 32 vCPUs (Intel Xeon 6975P-C).", "r²SCAN relaxation of the perfect supercell, and band edges in the primitive cell, in our DFT code (144 atoms): 17 s on 32 vCPUs (AMD EPYC)."]}